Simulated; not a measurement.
{"formula": "YCuGa3", "space_group": "I4mm", "property": "plasma frequency and Fermi velocity", "method": {"name": "r²SCAN", "program": "The DFT code and BoltzTraP2 26.3.1", "known_error": "In our tests on 28 metals, its plasma frequencies missed the measured ones by 13% in the median and were mostly too high, most of all in the magnets Fe and FeSn, at 1.7 and 2.6 times the measured."}, "notes": ["BoltzTraP2 interpolated the bands from 525 irreducible k-points. The sums over the Fermi surface are at 300 K, without spin–orbit coupling. The plasma frequency is Drude's, unscreened. All electrons are taken to have one mean free path λ, which isn't calculated. Correlations that make electrons heavier are left out."], "values": {"plasma_frequency_eV": 4.75, "rms_fermi_velocity_1e5_m_per_s": 7.76, "resistivity_times_mean_free_path_1e-16_ohm_m2": 18.7, "lowest_plasma_frequency_eV": 3.51, "highest_plasma_frequency_eV": 5.27, "resistivity_times_mean_free_path_along_best_axis_1e-16_ohm_m2": 16.5, "resistivity_times_mean_free_path_along_worst_axis_1e-16_ohm_m2": 25.6}, "structure": {"cell": {"a": 4.073, "c": 10.588}, "sites": [["Y", "2a", 0, 0, 0], ["Cu", "2a", 0, 0, 0.374], ["Ga", "2a", 0, 0, 0.5943], ["Ga", "4b", 0, 0.5, 0.2501]], "relaxed_in": "r²SCAN", "starting_structure": "a calculated one from the Alexandria database"}, "ground_state": {"method": "r²SCAN", "program": "dft", "energy_above_hull_meV_per_atom": 0, "magnetic_order": "none"}, "notes_on_the_results": {"notes": ["The plasma frequency is 5.27 eV in the ab plane and 3.51 along c, with a root mean square of 4.75. On their own k-mesh, these sums have 0.25 states per eV and atom at the Fermi level.", "The resistivity times λ is 16.5 × 10⁻¹⁶ Ω m² in the ab plane and 25.6 along c, with a harmonic mean of 18.7."]}, "run_times": {"this_property": ["r²SCAN single point with band energies, 4 runs (5 atoms, 512 k-points): from 14 s (bands at 89 k-points) to 28 s (bands at 320 k-points) on 4 vCPUs (AMD EPYC), summing to 83 s.", "r²SCAN single point with band energies (5 atoms, 512 k-points, bands at 525 k-points): 7 s on 16 vCPUs (AMD EPYC).", "BoltzTraP2, band interpolation and Boltzmann transport, 3 runs (5 atoms, 3 bands): from 8 s (525 irreducible k-points) to 14 s (210 irreducible k-points) on 4 vCPUs (Intel Xeon), summing to 32 s.", "Together these used 9.5 vCPU-minutes."]}}